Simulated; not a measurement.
{"formula": "AgPdSe4", "space_group": "P2/c", "property": "band gap", "method": {"name": "HSE06, without phonons or spin–orbit coupling", "program": "dft", "known_error": "In our tests HSE06 closed several narrow gaps, of up to 0.3 eV, and an optical one of 0.75 eV. A zero can also be false where the real crystal has a lower symmetry."}, "notes": ["The calculation keeps the crystal's symmetry, so it could miss a gap that needs orbitals or charges to order, or atoms to pair."], "values": {"band_gap_eV": 0.0}, "structure": {"cell": {"a": 8.266, "b": 4.142, "c": 9.212, "beta": 120.95}, "sites": [["Ag", "2e", 0, 0.0462, 0.25], ["Pd", "2b", 0.5, 0.5, 0], ["Se", "4g", 0.2192, 0.4235, 0.7185], ["Se", "4g", 0.305, 0.1147, 0.5471]], "relaxed_in": "r²SCAN", "starting_structure": "a calculated one from the Alexandria database"}, "ground_state": {"method": "r²SCAN", "program": "dft", "energy_above_hull_meV_per_atom": 55, "band_gap_eV": 0.0, "magnetic_order": "none"}, "run_times": {"this_property": ["HSE06 single point with band energies (12 atoms, 60 k-points, bands at 7 k-points): 72 s on 16 vCPUs (Intel Xeon).", "HSE06 single point (12 atoms, 60 k-points): 61 s on 16 vCPUs (Intel Xeon).", "Together these used 35 vCPU-minutes."]}}